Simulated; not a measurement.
{"formula": "In2GeTe4", "space_group": "I-42m", "property": "surface energy and work function", "of": {"face": "(1 0 3)", "termination": "Te, with In at 0.42 Å beneath it as cut"}, "method": {"name": "r²SCAN+rVV10 on a slab", "program": "dft"}, "notes": ["The cut breaks 2.8 Ge–Te (2.91 Å) and 2.8 In–Te (2.82 Å) bonds per nm², for the two new faces together.", "The slab is bare and stoichiometric. A learned potential (PET-OMat) chose its cut and starting positions, from which r²SCAN+rVV10 relaxed it.", "The values leave out spin–orbit coupling."], "caution": "Some of these results are doubtful; see the notes after them.", "structure": {"cell": {"a": 6.245, "c": 12.823}, "sites": [["In", "4d", 0, 0.5, 0.25], ["Ge", "2a", 0, 0, 0], ["Te", "8i", 0.2165, 0.2165, 0.3846]], "relaxed_in": "r²SCAN+rVV10", "starting_structure": "a calculated one from the Alexandria database", "slab": {"atoms": 28, "thickness_A": 14.1, "surface_cell": {"a": 6.25, "b": 11.77, "gamma": 105.4}}}, "values": {"surface_energy_J_per_m2": null, "work_function_eV": null}, "ground_state": {"method": "r²SCAN+rVV10", "program": "dft", "energy_above_hull_meV_per_atom": 114, "magnetic_order": "none"}, "notes_on_the_results": {"notes": ["More than 3.5 Å below the face, neighbouring atoms move 1.0 Å against each other as the slab relaxes, so it may no longer be a piece of this crystal. So its figures are unreliable, and none is given as a value.", "The remaining notes are on the crystal's structure and ground state.", "The ground state's bands, in r²SCAN+rVV10, touch or overlap only slightly, and that functional can close a real gap."], "on_the_method": {"known_error": "None applies, since it gives no value."}}, "run_times": {"this_property": ["The learned potential PET-OMat, first guess at the structure, which DFT may not use (7 atoms): 11 s on 4 vCPUs (AMD EPYC).", "The learned potential PET-OMat, screening and relaxations of candidate slabs, 3 runs (at most 112 atoms): from 69 s (1 face) to 6.1 min (13 faces) on 16 vCPUs, summing to 8.7 min.", "r²SCAN+rVV10 relaxation in a fixed cell, 3 runs (cell with vacuum): from 43 s (28 atoms, 25 k-points, 4 steps) to 2.6 min (28 atoms, 36 k-points, 12 steps) on 16 vCPUs, summing to 4.4 min.", "r²SCAN+rVV10 single point, 6 runs: from 26 s (7 atoms, 972 k-points) to 77 s (28 atoms, 45 k-points, cell with vacuum) on 16 vCPUs (AMD EPYC), summing to 4.4 min.", "Together these used 4.7 vCPU-hours.", "These runs were for 3 cuts of its faces together."]}}